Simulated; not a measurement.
{"property": "hyperfine couplings of a paramagnetic defect, as ESR and ENDOR would see them", "host": "4H-SiC", "formula": "SiC", "defect": "F on a site of C next to an interstitial N", "symbol": "F_C–N_i", "charge": 1, "spin_S": "1/2", "lies_on": "the hexagonal site of C", "method": "Every coupling is calculated by DFT, and not measured, in the plane-wave PAW program VASP 6.6.1 (a patched build), with the tensors as in Szász, Hornos, Marsman and Gali (Phys. Rev. B 88, 075202). Each is under its method's name: the screened hybrid HSE06; DD-PBE0, an unscreened hybrid with a share of 1/ε∞ = 0.151 of exact exchange (with ε∞ from r²SCAN in our DFT code); the meta-GGA r²SCAN; or the GGA PBEsol. With less exact exchange a trapped carrier tends to spread further. The cell has 160 sites, on r²SCAN's lattice from our DFT code, with the Γ point alone, a cutoff of 400 eV and the PAW files C, F, N and Si_GW. The starting structure and the spin came from an earlier search over sites, shapes and spins, in r²SCAN and HSE06 in our DFT code. HSE06 relaxed it at that spin, aiming at forces under 0.05 eV/Å. Each method was then made self-consistent at that one structure and spin, from HSE06's orbitals. To show the one k-point's error, which is probably smaller in the hybrids, PBEsol was also run on a 2×2×2 Monkhorst–Pack mesh. The contact term includes VASP's perturbative term for the core's polarisation at C, F and N, which VASP finds with a GGA's potential in every method. It leaves out the frozen core's polarisation at Si. The calculation is scalar-relativistic, with no spin–orbit coupling, and so has no g shift and no orbital term. It has no vibrations either. Nuclear spins, moments and abundances are from EasySpin's table, after Stone (IAEA INDC(NDS)-0658 and 0650).", "lab_check": "For nuclei other than transition-metal guests' own, the method passed its check against 73 measured couplings of 45 centres: HSE06's median error in a coupling's size was 7%, with 65 within 30%. DD-PBE0's was 7%, r²SCAN's 10% and PBEsol's 19%. HSE06's median error in 16 measured quadrupole couplings' sizes was 8%, and 58 of 71 centres had the point group of their source's model. Signs weren't checked, and many of the measured values were read from abstracts or from others' tables. Another 8 measured centres have no finished calculation.", "known_error": "In tests in HSE06 on a few centres, the largest coupling of the atom with the most spin changed by up to 7% in a cell twice as large (5 centres, in SiC, AlN, Si₃N₄ and HfO₂), by up to 3% with a higher cutoff and finer grids (9 centres), and by under 1% when relaxed further (10). In the first two of those tests, weaker couplings changed by up to 11% and 6%. All of those were at the Γ point. For five more centres in smaller cells of InGaZnO₄, In₂O₃ and ZnO, three of them at a mean-value point, the higher cutoff and finer grids changed none by over 4%. In narrower gaps the spin reaches further, and the errors are larger: for Se⁺ in Si, in PBEsol, 512 sites on a mesh changed the nearest Si's coupling by about 20%, and a weaker one by over a factor of two. Each PAW file was tested on a few small radicals or free ions, against all-electron X2C in PySCF in the same functional, with the coupling's operator by our own code. Each isotope below has VASP's error in a for the worst test with s-like spin, and for the worst with pure p or d spin, whose a comes from polarisation alone, where there was such a test. Those errors are percentages of the all-electron HSE06 value, and a positive one lies on the side away from zero. With p or d spin, much of r²SCAN's and PBEsol's difference from HSE06 in a is this error in the core's treatment, so b and the atoms' spins compare the functionals more fairly. The field gradients weren't tested in that way. Quadrupole couplings of B, Zn, Ga, Ge and In may be somewhat off. Searching 61 defects again, with three times the random moves, found a lower state at 7 of their 183 stable charges (4%).", "definitions": "Couplings are for H = S·A·I, with the state's whole spin S, and include the sign of the isotope's magnetic moment. The isotropic part a is the contact term. The axial part b is half of the dipolar principal value of largest size, so an axial tensor has a + 2b along its axis and a − b across it. At g = 2, 28.0 MHz splits a line by 1 mT. Vzz is the electric field gradient's principal value of largest size, and η is |Vxx − Vyy|/|Vzz|. In the methods other than HSE06, b and Vzz are from the principal values whose axes lie nearest to HSE06's. An atom's spin is the net spin, in electrons, of all the space that is nearer to it than to any other atom, so a vacancy's is shared among its neighbours. The parts by angular momentum are those within its PAW sphere, which misses much of a diffuse orbital and can take in some of a neighbour's. Places are in Å from the defect's middle. They and the axes are in the Cartesian frame of the primitive cell below. A small v is a vacancy.", "notes": ["The search met a lower state, at this charge or another, in which the host had rearranged further or another defect had formed. That state wasn't taken as a start."], "structure_in_HSE06": {"in_words": "One F lies between the sites, with 1 Si at 1.62 Å and 1 N at 1.96 Å. One N lies 0.74 Å from a 4-fold site of C, with 3 Si at 1.78 to 1.86 Å and 1 F at 1.96 Å. Those two atoms are 1.96 Å apart.", "atoms_as_element_x_y_z_spin": ["F -0.01 0.49 -0.85 0.09", "N 0.01 -0.49 0.85 0.70", "Si 0.00 -0.30 -2.27 0.00", "Si 0.00 -2.27 0.86 0.00", "Si 1.58 0.51 0.88 0.00", "Si -1.57 0.51 0.88 0.00", "C -1.62 0.53 -2.59 0.00", "C 1.62 0.53 -2.58 0.00", "C 0.00 -2.19 2.73 0.09", "C -1.54 2.25 0.13 0.00", "Si -1.55 2.27 -1.80 0.00", "C 1.54 2.25 0.14 0.00", "Si 1.56 2.27 -1.80 0.00"]}, "spin_on_all_atoms_by_element": {"HSE06": {"C": 0.19, "F": 0.09, "N": 0.7, "Si": 0.03}, "DD-PBE0": {"C": 0.21, "F": 0.09, "N": 0.66, "Si": 0.04}, "r²SCAN": {"C": 0.22, "F": 0.09, "N": 0.67, "Si": 0.03}, "PBEsol": {"C": 0.32, "F": 0.08, "N": 0.54, "Si": 0.06}, "PBEsol on the mesh": {"C": 0.28, "F": 0.09, "N": 0.57, "Si": 0.07}}, "isotopes": {"¹⁹F": {"I": "1/2", "γ/2π_MHz/T": 40.078, "natural_abundance_percent": 100.0, "tests_on_radicals": {"with s-like spin": {"all_electron_a_in_HSE06_MHz": 999, "VASP's_error_percent": {"HSE06": -1, "r²SCAN": 7, "PBEsol": 0}}, "with pure p spin": {"all_electron_a_in_HSE06_MHz": 153, "VASP's_error_percent": {"HSE06": 32, "r²SCAN": 205, "PBEsol": 59}}, "VASP's_error_in_b_in_HSE06_percent": 1}}, "¹⁴N": {"I": "1", "γ/2π_MHz/T": 3.078, "Q_barn": 0.02044, "natural_abundance_percent": 99.632, "tests_on_radicals": {"with s-like spin": {"all_electron_a_in_HSE06_MHz": 127, "VASP's_error_percent": {"HSE06": 2, "r²SCAN": 13, "PBEsol": 5}}, "with pure p spin": {"all_electron_a_in_HSE06_MHz": 26.2, "VASP's_error_percent": {"HSE06": 6, "r²SCAN": 67, "PBEsol": 22}}, "VASP's_error_in_b_in_HSE06_percent": 3}}, "¹³C": {"I": "1/2", "γ/2π_MHz/T": 10.708, "natural_abundance_percent": 1.07, "tests_on_radicals": {"with s-like spin": {"all_electron_a_in_HSE06_MHz": 288, "VASP's_error_percent": {"HSE06": 1, "r²SCAN": 9, "PBEsol": 5}}, "with pure p spin": {"all_electron_a_in_HSE06_MHz": 83.2, "VASP's_error_percent": {"HSE06": 5, "r²SCAN": 40, "PBEsol": 19}}, "VASP's_error_in_b_in_HSE06_percent": 3}}, "²⁹Si": {"I": "1/2", "γ/2π_MHz/T": -8.465, "natural_abundance_percent": 4.6832, "tests_on_radicals": {"with s-like spin": {"all_electron_a_in_HSE06_MHz": -416, "VASP's_error_percent": {"HSE06": 1, "r²SCAN": -5, "PBEsol": 2}}, "with pure p spin": {"all_electron_a_in_HSE06_MHz": -145, "VASP's_error_percent": {"HSE06": 3, "r²SCAN": -15, "PBEsol": 8}}, "VASP's_error_in_b_in_HSE06_percent": -1}}}, "about_the_shells": "No symmetry was imposed on the runs. The approximate point group has those of the crystal's operations that keep the nearby atoms within 0.07 Å (0.2 Å in a flexible network, if its bonds match), and the main spins and their couplings within 15%, in HSE06 or on a mesh if one was run. Spins and tensors are averaged over it, since the supercell and its k-point often have less symmetry than the defect. Where they split like nuclei by more than that, the group found is too low. A shell is the nuclei of one element that lie about as far from the defect's middle and whose principal values match within about 5% of the largest, by symmetry or by chance. Its values are their mean, and its place, neighbours and axis are those of one of them. Only the defect's own atoms, those with the most spin and the most strongly coupled are given, and none that lies nearly as close to the defect's image in the next cell. The values are for one frozen structure, whose spin can be gathered on fewer atoms than ESR finds. A real centre that hops or tunnels between like distortions shows their average, and one on another of the host's sites may differ.", "approximate_point_group": "Cs", "shells": [{"nucleus": "¹⁹F", "count": 1, "role": "the defect's own", "place_Å": "-0.01 0.49 -0.85", "from_the_nearest_atom_with_the_most_spin_Å": 1.96, "neighbours": "1 Si at 1.62 Å", "spin_on_each_atom": {"HSE06": 0.085, "DD-PBE0": 0.087, "r²SCAN": 0.086, "PBEsol": 0.084, "PBEsol on the mesh": 0.087}, "spin_in_its_sphere_in_HSE06": {"s": 0.006, "p": 0.074}, "isotropic_a_MHz": {"HSE06": 548, "DD-PBE0": 506, "r²SCAN": 537, "PBEsol": 409, "PBEsol on the mesh": 408}, "core's_part_of_a_in_HSE06_MHz": -112, "axial_b_MHz": {"HSE06": 171, "DD-PBE0": 173, "r²SCAN": 171, "PBEsol": 160, "PBEsol on the mesh": 168}, "principal_values_in_HSE06_MHz": [890, 377, 376], "axis_of_b_in_HSE06": "0.00 -0.59 0.80"}, {"nucleus": "¹⁴N", "count": 1, "role": "the defect's own and the one with the most spin in HSE06", "place_Å": "0.01 -0.49 0.85", "neighbours": "3 Si at 1.78 to 1.86 Å and 1 F at 1.96 Å", "spin_on_each_atom": {"HSE06": 0.704, "DD-PBE0": 0.663, "r²SCAN": 0.673, "PBEsol": 0.538, "PBEsol on the mesh": 0.57}, "spin_in_its_sphere_in_HSE06": {"s": 0.022, "p": 0.503}, "isotropic_a_MHz": {"HSE06": 35.5, "DD-PBE0": 30.2, "r²SCAN": 55.3, "PBEsol": 21.5, "PBEsol on the mesh": 22.1}, "core's_part_of_a_in_HSE06_MHz": -38.4, "axial_b_MHz": {"HSE06": 37.7, "DD-PBE0": 35.8, "r²SCAN": 36.7, "PBEsol": 28.5, "PBEsol on the mesh": 30.3}, "principal_values_in_HSE06_MHz": [111, -2.26, -2.05], "axis_of_b_in_HSE06": "0.00 -0.17 0.99", "quadrupole_coupling_eQVzz/h_MHz": {"HSE06": 2.61, "DD-PBE0": 2.31, "r²SCAN": 2.3, "PBEsol": 1.28, "PBEsol on the mesh": 1.54}, "η_in_HSE06": 0.09}, {"nucleus": "¹³C", "count": 1, "place_Å": "0.00 -2.19 2.73", "from_the_nearest_atom_with_the_most_spin_Å": 2.53, "neighbours": "4 Si at 1.87 to 1.90 Å", "spin_on_each_atom": {"HSE06": 0.085, "DD-PBE0": 0.091, "r²SCAN": 0.09, "PBEsol": 0.095, "PBEsol on the mesh": 0.097}, "spin_in_its_sphere_in_HSE06": {"s": 0.006, "p": 0.05}, "isotropic_a_MHz": {"HSE06": 32.4, "DD-PBE0": 30.1, "r²SCAN": 36.5, "PBEsol": 25.2, "PBEsol on the mesh": 25.0}, "core's_part_of_a_in_HSE06_MHz": -9.76, "axial_b_MHz": {"HSE06": 9.54, "DD-PBE0": 10.1, "r²SCAN": 10.2, "PBEsol": 10.2, "PBEsol on the mesh": 10.4}, "principal_values_in_HSE06_MHz": [51.5, 23.0, 22.8], "axis_of_b_in_HSE06": "0.00 -0.51 0.86"}, {"nucleus": "²⁹Si", "count": 1, "place_Å": "0.00 -2.27 0.86", "from_the_nearest_atom_with_the_most_spin_Å": 1.78, "neighbours": "1 N at 1.78 Å and 3 C at 1.86 to 1.87 Å", "spin_on_each_atom": {"HSE06": 0.0, "DD-PBE0": 0.003, "r²SCAN": -0.002, "PBEsol": 0.008, "PBEsol on the mesh": 0.008}, "spin_in_its_sphere_in_HSE06": {"s": -0.003, "p": -0.01, "d": 0.01}, "isotropic_a_MHz": {"HSE06": 22.2, "DD-PBE0": 18.8, "r²SCAN": 20.0, "PBEsol": 11.0, "PBEsol on the mesh": 11.7}, "axial_b_MHz": {"HSE06": 0.25, "DD-PBE0": 0.25, "r²SCAN": 0.51, "PBEsol": 0.45, "PBEsol on the mesh": 0.45}, "principal_values_in_HSE06_MHz": [22.7, 22.0, 21.9], "axis_of_b_in_HSE06": "0.00 0.93 0.37"}, {"nucleus": "²⁹Si", "count": 1, "place_Å": "0.00 -3.97 3.30", "from_the_nearest_atom_with_the_most_spin_Å": 4.26, "neighbours": "4 C at 1.88 Å", "spin_on_each_atom": {"HSE06": 0.017, "DD-PBE0": 0.018, "r²SCAN": 0.018, "PBEsol": 0.019, "PBEsol on the mesh": 0.02}, "spin_in_its_sphere_in_HSE06": {"s": 0.002, "p": 0.01, "d": 0.002}, "isotropic_a_MHz": {"HSE06": -12.5, "DD-PBE0": -12.0, "r²SCAN": -14.1, "PBEsol": -11.0, "PBEsol on the mesh": -13.3}, "axial_b_MHz": {"HSE06": -3.96, "DD-PBE0": -4.16, "r²SCAN": -4.11, "PBEsol": -4.12, "PBEsol on the mesh": -4.24}, "principal_values_in_HSE06_MHz": [-20.4, -8.75, -8.23], "axis_of_b_in_HSE06": "0.00 0.94 -0.35"}, {"nucleus": "¹³C", "count": 2, "place_Å": "-1.56 0.52 2.73", "from_the_nearest_atom_with_the_most_spin_Å": 2.64, "neighbours": "4 Si at 1.85 to 1.89 Å", "spin_on_each_atom": {"HSE06": 0.016, "DD-PBE0": 0.018, "r²SCAN": 0.018, "PBEsol": 0.022, "PBEsol on the mesh": 0.022}, "spin_in_its_sphere_in_HSE06": {"s": 0.001, "p": 0.01}, "isotropic_a_MHz": {"HSE06": 3.31, "DD-PBE0": 2.81, "r²SCAN": 3.93, "PBEsol": 1.71, "PBEsol on the mesh": 1.52}, "core's_part_of_a_in_HSE06_MHz": -2.04, "axial_b_MHz": {"HSE06": 2.48, "DD-PBE0": 2.6, "r²SCAN": 2.64, "PBEsol": 2.77, "PBEsol on the mesh": 2.79}, "principal_values_in_HSE06_MHz": [8.26, 1.01, 0.66], "axis_of_b_in_HSE06": "-0.44 0.31 0.84"}, {"nucleus": "²⁹Si", "count": 2, "place_Å": "1.56 -1.28 3.32", "from_the_nearest_atom_with_the_most_spin_Å": 3.02, "neighbours": "4 C at 1.88 to 1.90 Å", "spin_on_each_atom": {"HSE06": 0.0, "DD-PBE0": 0.0, "r²SCAN": 0.0, "PBEsol": 0.001, "PBEsol on the mesh": 0.001}, "isotropic_a_MHz": {"HSE06": -2.68, "DD-PBE0": -2.48, "r²SCAN": -2.25, "PBEsol": -1.79, "PBEsol on the mesh": -2.67}, "axial_b_MHz": {"HSE06": -0.89, "DD-PBE0": -0.83, "r²SCAN": -0.87, "PBEsol": -0.61, "PBEsol on the mesh": -0.71}, "principal_values_in_HSE06_MHz": [-4.45, -1.96, -1.61], "axis_of_b_in_HSE06": "0.55 -0.35 0.76"}, {"nucleus": "²⁹Si", "count": 2, "place_Å": "-1.57 0.51 0.88", "from_the_nearest_atom_with_the_most_spin_Å": 1.86, "neighbours": "3 C at 1.85 to 1.89 Å and 1 N at 1.86 Å", "spin_on_each_atom": {"HSE06": -0.004, "DD-PBE0": -0.002, "r²SCAN": -0.005, "PBEsol": 0.001, "PBEsol on the mesh": 0.0}, "spin_in_its_sphere_in_HSE06": {"p": -0.006, "d": 0.002}, "isotropic_a_MHz": {"HSE06": 3.01, "DD-PBE0": 0.91, "r²SCAN": 2.05, "PBEsol": -2.46, "PBEsol on the mesh": -1.47}, "axial_b_MHz": {"HSE06": -0.66, "DD-PBE0": -0.74, "r²SCAN": -0.65, "PBEsol": -0.92, "PBEsol on the mesh": -0.9}, "principal_values_in_HSE06_MHz": [4.25, 3.09, 1.69]}], "agreement_between_methods": {"about": "Each is against HSE06. The overlap is 1 − Σ|s − s′|/Σ(|s| + |s′|) over all atoms, and is 1 where their spins are the same. The counts and the mean are over the shells above that have a principal value of 5 MHz or more in HSE06, and the mean is of the changes' sizes, in the principal value whose axis lies nearest to that of HSE06's largest.", "DD-PBE0": {"overlap_of_the_atoms'_spins": 0.96, "shells_with_the_same_sign_of_a": "6 of 6", "same_strongest_shell": true, "mean_change_in_the_largest_principal_value_percent": 6}, "r²SCAN": {"overlap_of_the_atoms'_spins": 0.97, "shells_with_the_same_sign_of_a": "6 of 6", "same_strongest_shell": true, "mean_change_in_the_largest_principal_value_percent": 9}, "PBEsol": {"overlap_of_the_atoms'_spins": 0.83, "shells_with_the_same_sign_of_a": "6 of 6", "same_strongest_shell": true, "mean_change_in_the_largest_principal_value_percent": 21}}, "host_crystal": {"space_group": "P6_3mc", "primitive_cell_Å": ["3.0779 0.0000 0.0000", "-1.5390 2.6655 0.0000", "0.0000 0.0000 10.0772"], "supercell_matrix": [[0, 4, 0], [2, -1, -1], [-5, -2, 0]], "nearest_image_Å": 12.3}, "run_times": ["a rough start in PBEsol or PBEsol+U, an HSE06 relaxation, and the couplings in HSE06 and then in the three other methods, and in PBEsol on a mesh, in VASP (161 atoms): 5,855 s on 16 vCPUs (AMD EPYC)."]}